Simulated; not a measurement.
{"formula": "BaCu2P2S6", "space_group": "P-1", "property": "dielectric response", "method": {"name": "r²SCAN perturbation theory, at 0 K", "program": "dft", "known_error": "In our tests against measurements, in r²SCAN, electronic permittivities over 5, in transition metals' compounds, were typically 16% too high (12 crystals), and static ones under 20 in those compounds were 13% off (10, mostly measured at room temperature)."}, "notes": ["Our six compounds of Cu had electronic permittivities 15 to 38% too high.", "The indices and the reflectance, at normal incidence, hold well below the gap and above the vibrations, and the polarisability is by Clausius and Mossotti's relation. A single permittivity is a mean over directions, and the single index and the reflectance follow from the mean electronic permittivity. The principal indices are listed lowest first, and the birefringence is their spread.", "Tensors have x along a and y in the plane of a and b, and a Born tensor is that of the atom at its site's listed position, with a row for each direction of the field. An element's sites are numbered in the structure's order.", "The listed frequencies are harmonic, at Γ and transverse, with each degenerate set given once. Stability away from Γ wasn't calculated.", "The remaining notes are on the crystal's structure and ground state.", "r²SCAN puts Cu's and Ag's filled d levels too high, so such a compound's gap is typically 0.6 to 1.1 eV too narrow, and can close."], "structure": {"cell": {"a": 6.139, "b": 6.161, "c": 8.112, "alpha": 70.87, "beta": 80.43, "gamma": 62.43}, "sites": [["Ba", "1a", 0, 0, 0], ["Cu", "2i", 0.2182, 0.0914, 0.3797], ["P", "2i", 0.4997, 0.5032, 0.3581], ["S", "2i", 0.195, 0.8228, 0.6596], ["S", "2i", 0.1921, 0.4873, 0.3172], ["S", "2i", 0.4969, 0.8434, 0.2115]], "relaxed_in": "r²SCAN", "starting_structure": "a calculated one from the Alexandria database"}, "values": {"static_permittivity": 11.3, "electronic_permittivity": 5.61, "ionic_permittivity": 5.7, "refractive_index": 2.37, "principal_refractive_indices": [2.15, 2.431, 2.511], "birefringence": 0.361, "reflectance_below_the_gap": 0.165, "electronic_polarisability_Å3_per_formula_unit": 37.2, "static_permittivity_tensor": [[14.9, 1.0, -1.17], [1.0, 10.4, -1.04], [-1.17, -1.04, 8.66]], "electronic_permittivity_tensor": [[5.93, -0.08, -0.01], [-0.08, 6.22, -0.34], [-0.01, -0.34, 4.7]], "born_charges_e": [{"site": "Ba", "mean": 3.07, "tensor": [[2.61, -0.4, 0.28], [-0.18, 2.39, -0.08], [0.31, -0.12, 4.21]]}, {"site": "Cu", "mean": 0.59, "tensor": [[0.84, -0.24, -0.06], [-0.03, 0.62, -0.06], [-0.14, -0.05, 0.32]]}, {"site": "P", "mean": 2.35, "tensor": [[2.67, -0.8, 0.15], [0.27, 3.34, -0.43], [0.17, -0.57, 1.03]]}, {"site": "S1", "mean": -1.5, "tensor": [[-1.1, 1.03, 0.19], [0.46, -2.34, -0.44], [0.11, -0.34, -1.07]]}, {"site": "S2", "mean": -1.45, "tensor": [[-2.2, 0.42, -0.69], [-0.21, -1.07, 0.13], [-0.46, 0.33, -1.08]]}, {"site": "S3", "mean": -1.53, "tensor": [[-1.52, -0.21, 0.28], [-0.41, -1.75, 0.83], [0.16, 0.69, -1.31]]}], "infrared_active_frequencies_cm-1": [30, 56, 91, 96, 111, 145, 168, 183, 226, 249, 257, 302, 432, 549, 560], "permittivity_that_each_adds": [2.49, 0.35, 0.61, 0.21, 1.03, 0.02, 0.13, 0.05, 0.01, 0.07, 0.05, 0.13, 0.08, 0.28, 0.19], "other_optical_frequencies_cm-1": [54, 73, 98, 125, 156, 178, 201, 228, 251, 270, 311, 364, 519, 558, 569], "highest_polar_longitudinal_frequency_cm-1": 589}, "ground_state": {"method": "r²SCAN", "program": "dft", "energy_above_hull_meV_per_atom": 77, "magnetic_order": "none"}, "notes_on_the_results": {"notes": ["Of the 5.70 that the ions add to the mean permittivity, 2.49 comes from the vibration at 30 cm⁻¹ (kinetic energy 67% Ba, 16% S and 12% Cu), 1.03 from that at 111 cm⁻¹ (48% Ba, 39% S and 10% P) and 0.61 from that at 91 cm⁻¹ (51% Cu, 32% Ba and 14% S). The polar vibrations' mean frequency, weighted by what each adds and taken over inverse squares, is 44 cm⁻¹.", "The lowest optical vibration's kinetic energy is 67% Ba, 16% S and 12% Cu, and the highest one's 63% P and 37% S.", "The structure's symmetry forbids piezoelectricity."]}, "run_times": {"this_property": ["r²SCAN DFPT Γ-point phonons, permittivity and Born charges with their ground state (11 atoms, 75 k-points, further k-points of its own for the field's response): 96 s on 16 vCPUs (Intel Xeon).", "r²SCAN DFPT Γ-point phonons with their ground state (11 atoms, 245 k-points): 93 s on 16 vCPUs (Intel Xeon).", "Together these used 50 vCPU-minutes."]}}